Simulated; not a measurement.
{"material": "AgMo6Se8", "space_group": "R-3 (148)", "method": "Plane-wave PAW DFT in our DFT code, on a perfect, fully ordered crystal, which may really be disordered, or stable only at another pressure or temperature. The main method, r²SCAN, relaxed it at 0 K within its space group, and searched its primitive cell for a lower electronic or magnetic state. Its Fermi surface is in r²SCAN, PBEsol, LAK (the meta-GGA of Lebeda, Aschebrock and Kümmel), HSE06 and r²SCAN with spin–orbit coupling, all from that structure and any moments, with no further search. Spin–orbit coupling is left out unless it's named. The interpolated bands were cut into sheets at a row of energies, for a thermal mean at 295 K, and Chambers's formula was summed over the electrons' semiclassical orbits on them, without magnetic breakdown. Except in any section on phonons, the scattering isn't calculated. Every state is assumed to have either the same mean free path λ or the same relaxation time, whose size then cancels from the weak-field Hall coefficient.", "definitions": "The Hall tensor R is that of E = (R B) × J, and is negative for electrons. Its mean is a third of its trace. The Hall density is 1/|eR|, from that mean, and counts the carriers only for a single round pocket. ρλ is the resistivity times an equal path, and its mean is that of the mean conductivity. The Hall mobility is the size of the mean R over the mean resistivity, so in an anisotropic metal it mixes directions. It's left out where the anisotropy is extreme, or puts it above the mobility for every choice of axes. The ballistic conductance is per area of the named plane. x lies along a, y in the plane of a and b, and z at right angles to both.", "tests": "Our tests, as shares of a Hall tensor's largest component (or of 0.5e-10 m³/C, if that is more), for assumed scattering: in the main method, finer meshes and sheets moved about 4,000 metals' tensors at 0 K by a median 0.3%, about one in 100 by over 10%, and the worst by 56%. Our own sum over the triangles stands in for the orbits where the usual sheets failed, where ρλ differs over tenfold between directions, or where the tensors at 0 and 295 K lie very far apart. In PBEsol, VASP with BoltzTraP2 repeated 131 cells of up to 8 atoms within a median 2.5% for equal paths and 5% for equal times, though a tenth were over about 20% off, and the worst 73%. The finer settings moved the mean transverse magnetoresistance at 100 T nm by a median 0.3% of itself and up to 20%, where it's over 0.001%. HSE06's k-mesh is twice as coarse as the others', and neither it nor the phonons' meshes were tested.", "lab_check": "Our Hall coefficients missed their lab check, which was fixed beforehand for equal paths. In 15 nonmagnetic compounds at room temperature, two of them silicides and none an aluminide, the main method's differed from the measured ones by a median 59%, with one sign wrong, and 5 of 14 elements' signs were wrong too. For equal times the compounds' differed by 57%, with no sign wrong. With the phonons' own scattering they differed by 39%, with no sign wrong, in the 14 that gave a value. Most of the measurements are of films or were read off figures, and three doubtful ones were left out. Other studies of three of our worst misses, which we looked for only afterwards, differ from those used by up to tenfold and lie nearer to ours, so these figures may overstate our errors up to twofold.", "series": ["Crystals in R-3 with 6 Mo, 2+6 Se and 1 X in the primitive cell: Hall coefficients"], "doubts": ["Some of these results are doubtful; see the notes after them."], "with_the_phonons'_scattering": "Its phonons weren't calculated, so its stability is unchecked too.", "Hall_coefficient_at_295_K_for_assumed_scattering_1e-10_m3_C": {"r²SCAN": {"equal_mean_free_paths": {"field along a": -1.66, "field along c": -6.15, "mean": -3.16}, "equal_relaxation_times": {"field along a": -5.76, "field along c": -6.61, "mean": -6.04}}, "PBEsol": {"equal_mean_free_paths": {"field along a": -1.85, "field along c": -8.4, "mean": -4.04}, "equal_relaxation_times": {"field along a": -5.8, "field along c": -10.4, "mean": -7.35}}, "LAK": {"equal_mean_free_paths": {"field along a": -0.999, "field along c": -5.04, "mean": -2.35}, "equal_relaxation_times": {"field along a": -5.04, "field along c": -3.58, "mean": -4.55}}, "HSE06": {"equal_mean_free_paths": {"field along a": 5.67, "field along c": 1.18, "mean": 4.17}, "equal_relaxation_times": {"field along a": 4.53, "field along c": 7.72, "mean": 5.59}}, "r²SCAN with spin–orbit coupling": {"equal_mean_free_paths": {"field along a": -1.33, "field along c": -5.12, "mean": -2.6}, "equal_relaxation_times": {"field along a": -3.98, "field along c": -5.57, "mean": -4.51}}}, "its_mean_for_equal_paths": {"sign": "The methods disagree on its sign.", "range_across_methods_1e-10_m3_C": 8.21, "as_percent_of_their_mean_size": 250.0}, "from_that_mean": {"r²SCAN": {"sign": "as of electrons", "Hall_density_1e22_per_cm3": 1.98, "Hall_density_per_atom": 0.415, "Hall_mobility_for_each_nm_of_path_cm2_V_s": 0.815}, "PBEsol": {"sign": "as of electrons", "Hall_density_1e22_per_cm3": 1.55, "Hall_density_per_atom": 0.325, "Hall_mobility_for_each_nm_of_path_cm2_V_s": 1.08}, "LAK": {"sign": "as of electrons", "Hall_density_1e22_per_cm3": 2.66, "Hall_density_per_atom": 0.559, "Hall_mobility_for_each_nm_of_path_cm2_V_s": 0.587}, "HSE06": {"sign": "as of holes", "Hall_density_1e22_per_cm3": 1.5, "Hall_density_per_atom": 0.314, "Hall_mobility_for_each_nm_of_path_cm2_V_s": 1.0}, "r²SCAN with spin–orbit coupling": {"sign": "as of electrons", "Hall_density_1e22_per_cm3": 2.4, "Hall_density_per_atom": 0.505, "Hall_mobility_for_each_nm_of_path_cm2_V_s": 0.635}}, "by_band_in_r²SCAN_for_equal_paths": {"about": "The bands near the Fermi level, upwards in energy, but for those with next to no part. Two that a screw axis sticks together on a face of the zone count as one.", "bands": [{"percent_of_the_conductivity": 0.7, "part_of_the_mean_Hall_coefficient_1e-10_m3_C": 0.563}, {"percent_of_the_conductivity": 86.3, "part_of_the_mean_Hall_coefficient_1e-10_m3_C": 0.148}, {"percent_of_the_conductivity": 13.0, "part_of_the_mean_Hall_coefficient_1e-10_m3_C": -3.87}]}, "magnetoresistance": {"about": "The rise of the resistivity in a field, in % and to no finer than 0.001, for equal paths. It depends only on the field times the path. A mean is over fields and currents along x, y and z. These values have no lab check.", "transverse_mean": {"r²SCAN": {"100 T nm": 1.5, "1000 T nm": 49.0}, "PBEsol": {"100 T nm": 1.6, "1000 T nm": 46.0}, "LAK": {"100 T nm": 1.5, "1000 T nm": 51.0}, "HSE06": {"100 T nm": 1.3, "1000 T nm": 45.0}, "r²SCAN with spin–orbit coupling": {"100 T nm": 1.3, "1000 T nm": 47.0}}, "longitudinal_mean": {"r²SCAN": {"100 T nm": 0.98, "1000 T nm": 25.0}, "PBEsol": {"100 T nm": 1.1, "1000 T nm": 26.0}, "LAK": {"100 T nm": 0.97, "1000 T nm": 25.0}, "HSE06": {"100 T nm": 0.8, "1000 T nm": 22.0}, "r²SCAN with spin–orbit coupling": {"100 T nm": 0.81, "1000 T nm": 23.0}}, "in_r²SCAN_at_100_T_nm": {"field along x": {"current along x": 1.0, "current along y": 1.7, "current along z": 1.3}, "field along y": {"current along x": 1.7, "current along y": 1.0, "current along z": 1.3}, "field along z": {"current along x": 1.5, "current along y": 1.5, "current along z": 0.88}}}, "Fermi_surface": {"r²SCAN": {"rho_lambda_1e-16_ohm_m2": {"along a": 39.3, "along c": 37.7, "mean": 38.8}, "mean_speed_1e5_m_s": 1.64, "ballistic_conductance_1e15_S_m2": {"(0001)": 0.197, "(10-10)": 0.192, "(11-20)": 0.188, "(10-11)": 0.189}}, "PBEsol": {"rho_lambda_1e-16_ohm_m2": {"along a": 36.8, "along c": 39.1, "mean": 37.5}, "mean_speed_1e5_m_s": 1.66, "ballistic_conductance_1e15_S_m2": {"(0001)": 0.191, "(10-10)": 0.202, "(11-20)": 0.197, "(10-11)": 0.197}}, "LAK": {"rho_lambda_1e-16_ohm_m2": {"along a": 41.9, "along c": 36.5, "mean": 40.0}, "mean_speed_1e5_m_s": 1.58, "ballistic_conductance_1e15_S_m2": {"(0001)": 0.201, "(10-10)": 0.183, "(11-20)": 0.18, "(10-11)": 0.183}}, "HSE06": {"rho_lambda_1e-16_ohm_m2": {"along a": 42.9, "along c": 39.4, "mean": 41.7}, "mean_speed_1e5_m_s": 2.0, "ballistic_conductance_1e15_S_m2": {"(0001)": 0.194, "(10-10)": 0.179, "(11-20)": 0.177, "(10-11)": 0.173}}, "r²SCAN with spin–orbit coupling": {"rho_lambda_1e-16_ohm_m2": {"along a": 42.3, "along c": 38.3, "mean": 40.9}, "mean_speed_1e5_m_s": 1.48, "ballistic_conductance_1e15_S_m2": {"(0001)": 0.191, "(10-10)": 0.179, "(11-20)": 0.175, "(10-11)": 0.179}}}, "at_0_K": {"Hall_coefficient_1e-10_m3_C": {"r²SCAN": {"equal_mean_free_paths": {"field along a": 1.07, "field along c": -4.23, "mean": -0.693}, "equal_relaxation_times": {"field along a": -5.01, "field along c": -6.22, "mean": -5.41}}, "HSE06": {"equal_mean_free_paths": {"field along a": 7.23, "field along c": 0.458, "mean": 4.97}, "equal_relaxation_times": {"field along a": 4.16, "field along c": 6.5, "mean": 4.94}}, "r²SCAN with spin–orbit coupling": {"equal_mean_free_paths": {"field along a": 1.0, "field along c": -4.54, "mean": -0.846}, "equal_relaxation_times": {"field along a": -4.74, "field along c": -6.28, "mean": -5.25}}}, "largest_change_of_a_component_with_finer_meshes_and_sheets_in_r²SCAN": {"equal_mean_free_paths": {"1e-10_m3_C": 0.009, "percent_of_the_largest_component": 0.2}, "equal_relaxation_times": {"1e-10_m3_C": 0.025, "percent_of_the_largest_component": 0.4}}}, "copper_calculated_likewise": {"Hall_coefficient_at_295_K_1e-10_m3_C": {"with_the_phonons'_scattering": {"r²SCAN": -0.399, "PBEsol": -0.389, "RPBE": -0.477}, "equal_mean_free_paths": {"r²SCAN": -0.357, "PBEsol": -0.358, "LAK": -0.35, "HSE06": -0.375}, "equal_relaxation_times": {"r²SCAN": -0.452, "PBEsol": -0.453, "LAK": -0.444, "HSE06": -0.472}}, "transverse_magnetoresistance_at_100_T_nm_percent": {"r²SCAN": 0.027, "PBEsol": 0.027, "LAK": 0.027, "HSE06": 0.028}}, "structure_in_r²SCAN": {"conventional_cell": {"lengths_A": [9.8115, 9.8115, 11.3398], "angles_deg": [90.0, 90.0, 120.0]}, "primitive_vectors_A": [[4.9057, 2.8323, 3.7799], [-4.9057, 2.8323, 3.7799], [0.0, -5.6647, 3.7799]], "fractional_sites": [["Ag", 0.0, 0.0, 0.0], ["Mo", 0.4167, 0.5511, 0.2371], ["Mo", 0.2371, 0.4167, 0.5511], ["Mo", 0.5511, 0.2371, 0.4167], ["Mo", 0.5833, 0.4489, 0.7629], ["Mo", 0.7629, 0.5833, 0.4489], ["Mo", 0.4489, 0.7629, 0.5833], ["Se", 0.2245, 0.2245, 0.2245], ["Se", 0.7755, 0.7755, 0.7755], ["Se", 0.2654, 0.6201, 0.8746], ["Se", 0.8746, 0.2654, 0.6201], ["Se", 0.6201, 0.8746, 0.2654], ["Se", 0.7346, 0.3799, 0.1254], ["Se", 0.1254, 0.7346, 0.3799], ["Se", 0.3799, 0.1254, 0.7346]]}, "notes_on_the_results": {"doubts": ["In HSE06 the program warned of a possible lower state, with a gap or unpaired spins, though true metals can get that warning too. None was searched for."]}, "run_times": ["r²SCAN relaxation of the crystal, with a search for lower electronic states, in our DFT code (15 atoms): 459 s on 32 vCPUs (AMD EPYC 9755).", "r²SCAN Fermi sheets at 295 K, with their orbits in a magnetic field, in our DFT code (15 atoms): 139 s on 16 vCPUs (Intel Xeon).", "r²SCAN Fermi sheets at 0 K, with their orbits in a magnetic field, in our DFT code, 2 runs (15 atoms): 30 to 163 s each on 16 vCPUs (AMD EPYC, Intel Xeon).", "PBEsol Fermi sheets at 295 K, with their orbits in a magnetic field, in our DFT code (15 atoms): 121 s on 16 vCPUs (Intel Xeon).", "LAK Fermi sheets at 295 K, with their orbits in a magnetic field, in our DFT code (15 atoms): 190 s on 16 vCPUs (Intel Xeon).", "HSE06 Fermi sheets at 295 K, with their orbits in a magnetic field, in our DFT code (15 atoms): 153 s on 16 vCPUs (AMD EPYC).", "HSE06 Fermi sheets at 0 K, with their orbits in a magnetic field, in our DFT code (15 atoms): 169 s on 16 vCPUs (Intel Xeon).", "r²SCAN with spin–orbit coupling Fermi sheets at 295 K, with their orbits in a magnetic field, in our DFT code (15 atoms): 162 s on 16 vCPUs (AMD EPYC).", "r²SCAN with spin–orbit coupling Fermi sheets at 0 K, with their orbits in a magnetic field, in our DFT code (15 atoms): 201 s on 16 vCPUs (Intel Xeon)."]}